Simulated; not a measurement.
{"formula": "HfZrO4", "space_group": "P-1", "property": "a dopant's or impurity's charge states, levels and formation energy", "of": {"defect": "Mg on Zr's site"}, "series": ["Guests on Zr's site in HfZrO4 (P-1)", "Mg on Zr's site in different crystals"], "results": {"r²SCAN": {"method": {"name": "r²SCAN supercell at one k-point, searched from several starting structures in PBEsol, corrected for its size, and set against HSE06's band edges, with the energies of the states that are stable or nearly so from a larger supercell of 144 atoms", "program": "VASP 6.6.1 for the supercells and the alignment of the band edges, and our DFT code for the host's permittivities, gap in HSE06 and competing phases, with our own scripts for the search, the relaxations and the size correction", "known_error": "As it's run here, against 16 measured levels of s and p elements on a site (12 in Si or Ge), this method was 0.09 eV off on average, or 7% of the gap (34% at worst), where guessing mid-gap is 31% off. That passed our mark. It gave no value for 2 more. The tests of the method as it's run here weren't blind: the calculation, and our rules for which values count, were refined after results on those cases had been seen, though nothing was fitted to them. Localised holes have come out as much as 0.8 eV too deep, which for Zn in Ga₂O₃ was 108% of the measured depth. Formation energies were checked only for 8 interstitial 3d metals in Si, and were 0.43 eV (16%) from measured ones on average, and mostly too low.", "formation_energies": "They are VASP's, all raised by 0.07 eV, which is our DFT code's difference from it on single points at a charge of −2, each with its own elements. That is because VASP's PAW files here are lighter."}, "values": {"host_band_gap_in_HSE06_eV": 5.38, "stable_charges": [0, -1, -2], "further_charges_may_be_stable": true, "transition_levels": [{"charges": "0/-1", "above_valence_band_eV": null, "below_conduction_band_eV": null}, {"charges": "-1/-2", "rests_on": "the carrier's orbital in the distorted cell without it, which avoids self-interaction", "above_valence_band_eV": 1.33, "below_conduction_band_eV": 4.05, "kind": "hole localised at the defect"}], "formation_energy_with_fermi_level_at_valence_band_top_eV": {"0": 3.29, "-1": 4.4, "-2": 5.73}, "formation_energy_with_fermi_level_in_mid_gap_eV": 0.35, "growth_for_these_energies": {"favours_the_defect": "most", "chemical_potentials_from_elements_at_0_K_eV": {"Mg": -4.85, "Zr": -9.04}, "in_equilibrium_with": ["O₂ gas at 1000 K and 1 bar", "solid MgO from the Materials Project", "solid ZrO₂ from the Materials Project"]}, "unpaired_electrons": {"0": 0, "-1": 1, "-2": 0}, "capture_of_a_carrier": {"charge_before": -1, "captures": "electron", "zero_phonon_line_eV": 4.05, "relaxation_energy_eV": 1.22, "mean_phonon_energy_meV": 51, "huang_rhys_factor": 23.8, "classical_barrier_to_nonradiative_capture_eV": 1.65, "emission_peak_if_radiative_eV": 2.83, "emission_width_at_300_K_eV": 0.68}}, "bader_charges": {"method": "Bader's partition of r²SCAN's density in our DFT code, on VASP's structures and spins, in units of e. They are usually much smaller than formal charges.", "by_the_cell's_charge": {"0": {"guest": 1.78, "atom_that_it_replaces": 2.69, "nearest_neighbours": [{"element": "O", "count": 7, "mean_charge": -1.22, "in_the_perfect_crystal": -1.36}]}, "−2": {"guest": 1.78, "atom_that_it_replaces": 2.69, "nearest_neighbours": [{"element": "O", "count": 7, "mean_charge": -1.39, "in_the_perfect_crystal": -1.36}]}}}, "second_code": {"method": "Our DFT code repeated the stable states in r²SCAN as single points on VASP's structures and spins, with its own PAW files and its own energies of the elements. It then searched each for a lower electronic state, with the spin free and the atoms held. The structures, the band edges, any change in a larger supercell and any hydrogen-like estimate are taken from the first calculation, so those aren't checked. For a localised carrier only the closed shell at its structure was repeated, since its energy is taken from that.", "levels_above_valence_band": {"(−1/−2)": {"VASP_eV": 1.33, "dft_eV": 1.32, "difference_as_percent_of_the_gap": 0.0}}, "formation_energy_from_the_elements_in_mid_gap": {"VASP_eV": 4.48, "dft_eV": 4.54, "difference_as_percent": 1.5}, "search_by_charge": {"0": "It found no state more than 0.05 eV lower.", "−2": "It found no state more than 0.05 eV lower."}}}, "HSE06": {"method": {"name": "HSE06 supercell at one k-point, with the atoms relaxed from where r²SCAN left them after a search in PBEsol, and also from where the other hybrid did, and corrected for its size, with r²SCAN's changes of energy in a larger supercell of 144 atoms", "program": "Our DFT code, after the semilocal runs in VASP 6.6.1, with our own scripts for the search, the relaxations and the size correction", "known_error": "As it's run here, against 18 measured levels of s and p elements on a site (13 in Si or Ge), this method was 0.08 eV off on average, or 9% of the gap (36% at worst), and mostly too high, where guessing mid-gap is 32% off. That passed our mark. The tests of the method as it's run here weren't blind: the calculation, and our rules for which values count, were refined after results on those cases had been seen, though nothing was fitted to them. It usually binds a localised hole less deeply than the study in r²SCAN does."}, "values": {"host_band_gap_eV": 5.45, "stable_charges": [1, 0, -2], "further_charges_may_be_stable": true, "transition_levels": [{"charges": "+1/0", "above_valence_band_eV": 0.93, "below_conduction_band_eV": 4.52}, {"charges": "0/-2", "above_valence_band_eV": 1.36, "below_conduction_band_eV": 4.09}]}}, "DD-RSH-CAM": {"method": {"name": "DD-RSH-CAM supercell at one k-point, with the atoms relaxed from where r²SCAN left them after a search in PBEsol, and also from where the other hybrid did, and corrected for its size, with r²SCAN's changes of energy in a larger supercell of 144 atoms", "program": "Our DFT code, after the semilocal runs in VASP 6.6.1, with our own scripts for the search, the relaxations and the size correction", "known_error": "As it's run here, against 16 measured levels of s and p elements on a site (13 in Si or Ge), this method was 0.10 eV off on average, or 10% of the gap (42% at worst), and mostly too high, where guessing mid-gap is 31% off. That passed our mark. It gave no value for 2 more. The tests of the method as it's run here weren't blind: the calculation, and our rules for which values count, were refined after results on those cases had been seen, though nothing was fitted to them. Localised holes have come out over 1 eV too deep, which for Li in MgO is over 150% of the measured depth."}, "values": {"host_band_gap_eV": 6.53, "stable_charges": [1, 0, -2], "further_charges_may_be_stable": true, "transition_levels": [{"charges": "+1/0", "above_valence_band_eV": 1.67, "below_conduction_band_eV": 4.85}, {"charges": "0/-2", "above_valence_band_eV": 2.08, "below_conduction_band_eV": 4.45}]}}}, "agreement": "The functionals r²SCAN, HSE06 and DD-RSH-CAM agree that this defect can turn negative (an acceptor level), but not on whether it can also turn positive (a donor level): in r²SCAN it is stable at a charge of 0, −1 and −2; in HSE06 and DD-RSH-CAM at +1, 0 and −2. A level counts here however deep it is, and needn't dope the crystal. In r²SCAN a state at a disputed charge isn't counted, so that difference may not be real. Further charges may be stable in each. Of the levels that can be compared, (+1/0) differs most: HSE06 and DD-RSH-CAM put it 17% and 26% of the way up their gaps, and differ by 9% of the gap. Levels that aren't settled in r²SCAN are left out of this comparison, and may differ more. These results aren't independent: the hybrids start from r²SCAN's structures and spins, or from each other's, and try no other charge, and r²SCAN takes HSE06's band edges.", "formation_energy_from_the_elements_in_mid_gap": {"about": "The guest comes from its element at 0 K, and any atom that it replaces returns to its own, so no compound limits their chemical potentials. The Fermi level is in the middle of HSE06's gap, and each method has its own lowest charge there. The elements have r²SCAN's structures and magnetic orders in each method, but for weak moments and moves worth under 0.05 eV, and any change that r²SCAN found in a larger supercell is added in each. Unless it's noted otherwise, the r²SCAN and rev-vdW-DF2 values are VASP's, shifted by our DFT code's difference from it on single points in r²SCAN. The HSE06 value comes from the same code and supercells as its levels, with no dispersion forces. The rev-vdW-DF2 value comes from single points in VASP on r²SCAN's structures and spins, at each charge within 0.5 eV of the lowest in r²SCAN. HSE06's and rev-vdW-DF2's formation energies haven't been checked against measurements. HSE06's value rests on elemental Zr, and a hybrid is poorly suited to a metal with partly filled d bands.", "r²SCAN": {"program": "VASP, shifted towards our DFT code", "charge": -2, "energy_eV": 4.54}, "HSE06": {"program": "our DFT code", "charge": -2, "energy_eV": 4.71, "by_charge_with_fermi_level_at_valence_band_top_eV": {"+1": 6.51, "0": 7.43, "−2": 10.15}}, "rev-vdW-DF2": {"program": "VASP, shifted towards our DFT code", "charge": -2, "energy_eV": 4.12}, "agreement": {"on_the_sign": "they agree", "spread_eV": 0.59, "spread_as_percent_of_the_mean_size": 13}}, "explaining_quantities": {"about": "These are for the first supercell, and the charges that came out stable, except those whose energy is only an estimate. Each functional relaxes from the last one's structure, and stops once it's predicted to gain under 8 meV more (16 in r²SCAN, after its first step), so distances may be a few hundredths of an Å off its own minimum, or still the last one's. One k-point can split bonds that should be equal, by as much as 6% for a soft centre in a narrow gap, and so a splitting of that size doesn't show a real distortion. A guest's move off its site may be false too. Orbitals are Kohn–Sham ones at the supercell's one k-point, which misses the band edges, and count from that functional's own valence-band top with no correction for the cell's charge, so they aren't transition levels. The nearest atoms needn't all be bonded.", "host_band_edges_on_r²SCAN's_structure_with_the_mean_potentials_aligned": {"r²SCAN": {"valence_band_top_eV": 0.0, "conduction_band_bottom_eV": 4.29}, "HSE06": {"valence_band_top_eV": -0.7, "conduction_band_bottom_eV": 4.68}}, "host_static_permittivity_in_r²SCAN_principal_values": [15.5, 19.6, 21.4], "r²SCAN": {"moments_and_shares": "within VASP's atomic spheres", "nearest_atoms_of_the_replaced_atom_Å": {"O": [2.06, 2.07, 2.15, 2.16, 2.18, 2.26, 2.27]}, "by_charge": {"0": {"nearest_atoms_Å": {"O": [2.05, 2.05, 2.09, 2.13, 2.24, 2.29, 2.36]}, "guest_off_its_site_Å": 0.24, "largest_move_of_a_host_atom_Å": 0.82, "the_cell's_moment_μB": 0, "highest_filled_orbital": {"eV": 0.1, "percent_on_the_guest": 0}, "lowest_empty_orbital": {"eV": 3.73, "percent_on_the_guest": 0}}, "-1": {"nearest_atoms_Å": {"O": [2.01, 2.13, 2.14, 2.15, 2.18, 2.27, 2.54]}, "guest_off_its_site_Å": 0.18, "largest_move_of_a_host_atom_Å": 0.13, "percent_of_the_trapped_carrier_on_the_guest": 0}, "-2": {"no_atom_moved_in_this_functional": true, "nearest_atoms_Å": {"O": [2.05, 2.09, 2.17, 2.21, 2.27, 2.3, 2.46]}, "guest_off_its_site_Å": 0.08, "largest_move_of_a_host_atom_Å": 0.12, "the_cell's_moment_μB": 0, "highest_filled_orbital": {"eV": 0.06, "percent_on_the_guest": 0}, "lowest_empty_orbital": {"eV": 4.53, "percent_on_the_guest": 0}}}}, "HSE06": {"moments_and_shares": "Hirshfeld's and Voronoi's, in our DFT code", "nearest_atoms_of_the_replaced_atom_Å": {"O": [2.05, 2.06, 2.14, 2.16, 2.17, 2.26, 2.27]}, "by_charge": {"+2": {"is_settled": false, "nearest_atoms_Å": {"O": [1.98, 2.04, 2.08, 2.21, 2.22, 2.37, 2.68]}, "guest_off_its_site_Å": 0.37, "largest_move_of_a_host_atom_Å": 1.05, "the_cell's_moment_μB": 0, "highest_filled_orbital": {"eV": -0.07, "percent_on_the_guest": 0}, "lowest_empty_orbital": {"eV": 1.71, "percent_on_the_guest": 0}}, "+1": {"nearest_atoms_Å": {"O": [1.99, 2.06, 2.08, 2.24, 2.24, 2.28, 2.49]}, "guest_off_its_site_Å": 0.34, "largest_move_of_a_host_atom_Å": 0.98, "the_cell's_moment_μB": 1, "moment_on_the_guest_μB": 0.01, "highest_filled_orbital": {"eV": -0.06, "percent_on_the_guest": 0}, "lowest_empty_orbital": {"eV": 2.13, "percent_on_the_guest": 2}}, "0": {"nearest_atoms_Å": {"O": [2.05, 2.06, 2.08, 2.13, 2.25, 2.29, 2.37]}, "guest_off_its_site_Å": 0.24, "largest_move_of_a_host_atom_Å": 0.83, "the_cell's_moment_μB": 0, "highest_filled_orbital": {"eV": 0.11, "percent_on_the_guest": 1}, "lowest_empty_orbital": {"eV": 5.39, "percent_on_the_guest": 0}}, "-2": {"nearest_atoms_Å": {"O": [2.03, 2.08, 2.15, 2.2, 2.26, 2.3, 2.47]}, "guest_off_its_site_Å": 0.09, "largest_move_of_a_host_atom_Å": 0.13, "the_cell's_moment_μB": 0, "highest_filled_orbital": {"eV": 0.04, "percent_on_the_guest": 0}, "lowest_empty_orbital": {"eV": 5.71, "percent_on_the_guest": 0}}}}, "DD-RSH-CAM": {"moments_and_shares": "Hirshfeld's and Voronoi's, in our DFT code", "nearest_atoms_of_the_replaced_atom_Å": {"O": [2.05, 2.06, 2.13, 2.15, 2.16, 2.26, 2.28]}, "by_charge": {"+2": {"is_settled": false, "nearest_atoms_Å": {"O": [1.98, 2.04, 2.08, 2.21, 2.24, 2.35, 2.69]}, "guest_off_its_site_Å": 0.39, "largest_move_of_a_host_atom_Å": 1.07, "the_cell's_moment_μB": 0, "highest_filled_orbital": {"eV": -0.08, "percent_on_the_guest": 0}, "lowest_empty_orbital": {"eV": 3.49, "percent_on_the_guest": 0}}, "+1": {"nearest_atoms_Å": {"O": [1.98, 2.06, 2.06, 2.24, 2.27, 2.28, 2.51]}, "guest_off_its_site_Å": 0.38, "largest_move_of_a_host_atom_Å": 1.02, "the_cell's_moment_μB": 1, "moment_on_the_guest_μB": 0.01, "highest_filled_orbital": {"eV": -0.07, "percent_on_the_guest": 0}, "lowest_empty_orbital": {"eV": 3.7, "percent_on_the_guest": 2}}, "0": {"nearest_atoms_Å": {"O": [2.05, 2.05, 2.07, 2.14, 2.26, 2.28, 2.39]}, "guest_off_its_site_Å": 0.25, "largest_move_of_a_host_atom_Å": 0.85, "the_cell's_moment_μB": 0, "highest_filled_orbital": {"eV": 0.08, "percent_on_the_guest": 0}, "lowest_empty_orbital": {"eV": 6.58, "percent_on_the_guest": 0}}, "-2": {"nearest_atoms_Å": {"O": [2.03, 2.08, 2.14, 2.21, 2.25, 2.33, 2.48]}, "guest_off_its_site_Å": 0.09, "largest_move_of_a_host_atom_Å": 0.14, "the_cell's_moment_μB": 0, "highest_filled_orbital": {"eV": 0.03, "percent_on_the_guest": 0}, "lowest_empty_orbital": {"eV": 6.79, "percent_on_the_guest": 0}}}}}, "structure": {"host": {"relaxed_in": "r²SCAN", "relaxed_by": "our DFT code", "cell": {"a": 5.133, "b": 5.204, "c": 5.312, "alpha": 89.89, "beta": 80.57, "gamma": 89.85}, "sites": [["Hf", "2i", 0.2229, 0.4587, 0.2084], ["Zr", "2i", 0.2246, 0.0427, 0.7095], ["O", "2i", 0.0505, 0.7554, 0.9784], ["O", "2i", 0.052, 0.7403, 0.4782], ["O", "2i", 0.4289, 0.167, 0.3435], ["O", "2i", 0.4318, 0.3345, 0.8447]], "starting_structure": "an ordered model of a disordered alloy, made by putting other elements into a structure from the Materials Project or the Crystallography Open Database and relaxing it with the learned potential PET-OMat"}, "defect_in_r²SCAN": {"supercell_vectors_Å": [[-6.006, 5.199, -5.218], [-6.042, -5.209, -5.214], [-3.35, 0.023, 10.493]], "the_16_nearest_atoms_from_the_guest_by_charge_Å": {"0": [["O", -0.62, -1.31, 1.45], ["O", 1.81, -0.92, -0.32], ["O", 1.18, 1.72, -0.09], ["O", -1.07, -1.37, -1.23], ["O", 1.07, 1.25, -1.52], ["O", -1.54, 1.33, -1.04], ["O", -0.96, 1.33, 1.69], ["Hf", -2.15, -2.36, 0.44], ["Zr", 2.58, -0.26, -2.12], ["Zr", -2.64, -0.24, -2.2], ["Zr", -1.68, -0.21, 3.04], ["Hf", -2.07, 2.76, 0.43], ["O", -3.4, -0.95, -0.34], ["Hf", -0.45, 2.42, -2.56], ["O", 1.26, -1.6, -2.94], ["O", 2.22, -1.75, 2.34]], "-1": [["O", 1.75, -0.98, -0.19], ["O", 0.73, 0.84, -1.82], ["O", 1.2, 1.57, 0.83], ["O", -0.7, -1.35, 1.52], ["O", -1.15, -1.47, -1.13], ["O", -1.65, 1.28, -0.89], ["O", -1.19, 1.3, 1.83], ["Zr", 2.39, -0.29, -2.05], ["Hf", -2.22, -2.42, 0.54], ["Zr", -2.68, -0.28, -2.06], ["Hf", -0.47, 2.27, -2.49], ["Hf", -2.2, 2.69, 0.53], ["O", 1.23, -1.82, -2.82], ["O", -3.45, -0.95, -0.17], ["Zr", -1.78, -0.28, 3.11], ["Hf", 0.4, 2.33, 2.75]], "-2": [["O", 1.72, -1.07, -0.25], ["O", 1.12, 1.58, 0.77], ["O", 0.68, 0.71, -1.93], ["O", -0.73, -1.46, 1.49], ["O", -1.68, 1.18, -0.96], ["O", -1.19, -1.58, -1.18], ["O", -1.26, 1.16, 1.76], ["Zr", 2.35, -0.4, -2.12], ["Hf", -0.5, 2.16, -2.56], ["Hf", -2.26, -2.52, 0.49], ["Hf", 0.4, 2.18, 2.62], ["Hf", -2.22, 2.58, 0.48], ["Zr", -2.7, -0.39, -2.11], ["Zr", -1.82, -0.38, 3.07], ["O", -3.47, -1.05, -0.21], ["O", 1.19, -1.94, -2.88]]}}}, "notes": {"on all the methods": ["Charges from +2 to −2 were calculated, in a supercell of 72 atoms whose images lie 9.5 Å apart. There, at one mean-value k-point, away from Γ, VASP relaxed 89 defect structures with PBEsol, and then, with r²SCAN, the best at each charge that the defect held. A relaxation stops, often at its first step in the second functional, once it is predicted to gain under 4 meV more in the first or 8 meV in the second (16 after its first step), and that gain is counted. One that runs out of steps may have up to 50 meV left. The size correction (after Kumagai and Oba) uses a static permittivity of 16 to 21 by axis. Of the structures in PBEsol, 40 began from random distortions, at charges of +2, +1, 0 and −2, and 33 of these came to no usable end. Where PBEsol left other forms near the best there, the lowest few were relaxed in r²SCAN too. That stage found no clearly lower state that is counted.", "Only the nearest neighbours are listed, so longer bonds may be left out.", "Every value leaves out spin–orbit coupling, which in r²SCAN hardly changes the host's gap.", "The host was relaxed with its symmetry kept. On a coarser k-mesh that both codes took, VASP's gap with the supercell's PAW files differs from our DFT code's in HSE06 by −0.027 eV (−0.5%), and in DD-RSH-CAM by −0.047 eV (−0.7%). The conduction-band bottom is set by our DFT code's gap, so depths below it from VASP's cells would change by as much against VASP's own.", "DD-RSH-CAM's share of exact exchange comes from the electronic permittivity in r²SCAN, and wasn't made self-consistent. Fitted to the screening in the random-phase approximation on r²SCAN's bands, its inverse range is 1.49 Å⁻¹.", "The search can still miss a lower structure. In 91 settled defects of a random sample, twelve further random starting structures at each charge that they held lowered the least energy at some Fermi level by over 0.1 eV in 11, in r²SCAN's first supercell. The median of those falls was 0.4 eV (17% of the gap), and the largest 1.9 eV. Counting unstable charges too, 27 of 424 states fell by over 0.1 eV. This record's values include no such further random structures.", "To scale any error here, 0.1 eV is 1.9% of this crystal's gap in HSE06. The tests and other runs of ours that the methods' notes cite mostly used earlier builds of the programs."], "on r²SCAN": ["Aligned by the mean electrostatic potential, HSE06's valence-band top lies 0.70 eV below r²SCAN's, and its conduction-band bottom 0.39 eV above r²SCAN's, whose gap is 4.29 eV with the supercell's settings. Unless it is said below, a deep level stays put while those edges move, so its depth changes by that edge's shift.", "With r²SCAN, VASP also relaxed the states that are stable or nearly so in a larger supercell, of 144 atoms whose images lie 12.4 Å apart, and corrected them likewise. That changed their energies by +0.06 eV at 0, +0.02 eV at −1 with the hole trapped and +0.05 eV at −2. The results include those changes, while the structures and the relaxation that follows a capture are the first cell's. Any other charge takes the change of the nearest one that was repeated without a trapped carrier. Counting from the valence-band top, the first cell alone gave (0/−1) at 1.15 eV; (−1/−2) at 1.30 eV.", "The level (0/−1) isn't settled, since if the localised hole comes out too deep, it comes out too near the valence band. The crossing (0/−2) doesn't depend on that, and lies 1.22 eV above the valence-band top. At the level (−1/−2) the hole is localised on a single O (one with 2 Hf and 1 Mg neighbours). Its energy is taken from the orbital that it empties, in the distorted cell with that orbital filled, since r²SCAN would spread it out, and moves with the valence-band top from r²SCAN to HSE06.", "At a charge of −2, it has 7 O at 2.05 to 2.46 Å, where Zr had 7 O at 2.05 to 2.27 Å. At a charge of 0, it has 7 O at 2.05 to 2.36 Å, where Zr had 7 O at 2.05 to 2.27 Å, and one O atom has moved 0.8 Å off its site, and two O have formed a bond of 1.51 Å. At a charge of −1 the defect has the localised hole. 76% of its orbital is on one O. The O's 2 bonds to Hf, of 1.99 to 2.07 Å, lengthen by between 0.15 and 0.18 Å, and its bond to Mg, of 2.09 Å, lengthens by 0.05 Å.", "At a charge of −1 the defect can capture an electron from the conduction-band bottom, which frees 4.05 eV. The atoms then move, by 2.7 amu^½ Å in mass-weighted distance, and give 1.22 eV to phonons, so the emission peaks at 2.83 eV. Of that relaxation, 0.35 eV is the correction for the cell's size, mostly for the ions' polarisation beyond it. The motion and its forces are only those within the cell. By the forces that set off that motion, the phonons' mean energy is 51 meV, and so the Huang–Rhys factor is 24. That makes the band 0.59 eV wide at half its height in the cold, and 0.68 eV at 300 K. The two states' parabolas cross 1.6 eV up, which is the classical barrier to capture without light. Any error in HSE06's gap passes into these energies. Stiff modes rule the phonons' mean energy, so the Huang–Rhys factor is a lower bound. The electron is taken from its band's edge, though by this method it first traps itself in this crystal, by 0.17 eV, which would lower the zero-phonon line by as much. In our tests of an earlier version of this method in GaN, emission peaks were 0.15 to 0.9 eV too low, or 4 to 26% of its gap.", "These further numbers aren't settled. A state at a charge of +1 isn't counted, since this method can't put a further, loosely held hole on the same footing as the trapped first one. If it is counted, then by r²SCAN's own states, at +2, +1, 0, −1 and −2, without the trapped one, (+1/0) lies 0.20 eV above the valence-band top. A carrier in a wide orbital is counted from its band edge there, and moves with it from r²SCAN to HSE06. The energy of so spread a hole depends on the cell. At its one k-point, the perfect crystal's highest filled level lies 0.05 eV below the valence-band top.", "By this method a hole also traps itself in the perfect crystal, by 0.35 eV, so no more than the rest of its depth binds it to the defect.", "These numbers aren't settled, and are only for information. Counted from the valence-band top, the runs put the level (0/−1) at 1.11 eV.", "O₂ is taken as no richer than at 1000 K and 1 bar, and all else is at 0 K. With the Fermi level less than 2.52 eV below the conduction-band bottom its energy is below zero, so it would form until it had pushed the Fermi level back.", "The charge −1 is stable by only 0.11 eV, which is within this method's error, so it may not be stable at all. HSE06 often makes so wide a gap too narrow, by a few tenths of an eV or, in the widest, by over 2 eV, so levels may lie further from one edge or both than is given, and one just inside the true gap may be missed. The edges' error also passes into the formation energies of charged states, and of those with a shallow or localised carrier.", "The chemical potentials rest on energies at 0 K in r²SCAN, by our DFT code, of the elements, the host and any competing phases, each relaxed within its symmetry and searched for lower magnetic states in small cells. Those phases were picked from lists of known and predicted crystals by earlier calculations and learned potentials' estimates, so one may have been missed. Unmeasured cells that seem to be only the host with a little of the guest weren't counted.", "Between the charges 0 and −2 this Mg's Bader charge changes by only 0.01 e, so the carriers that make that difference probably lie mostly on the host's atoms.", "This Mg has no valence electron left to give once the defect's charge is −2, so at 0 the further holes are on the host's atoms."], "on HSE06": ["Our DFT code then relaxed the perfect cell and seven of the defect's structures in HSE06, on the same lattice. The perfect cell's atoms moved by up to 0.02 Å, which gained 0.10 eV, and the defect's structures were given the same moves beforehand. The valence-band top and the gap of 5.45 eV are HSE06's by our DFT code for the crystal's own cell, whose atoms were relaxed likewise, but on a k-mesh and with its symmetry kept. That widened the gap by 0.07 eV.", "At a charge of +2 the last holes include some on the host's atoms, up to 4.8 Å from the guest. Their level of 0.26 eV is hardly deeper, if at all, than that of a hole in the perfect crystal, which we estimate at 0.30 eV. So that charge isn't counted. Whether a charge more positive than +1 is stable isn't known.", "At each structure's end our DFT code searched for a lower electronic state, with the net spin free. The atoms were held in that search, so it can miss a state that is lower only once they have moved. At a charge of +2 the state that counts is that search's, with opposed moments and no net spin, and lies 0.30 eV below the state with no net spin from which the search began, which is part of its gain on relaxing.", "At a charge of +2 the defect was also relaxed from the structure and spin that it has in DD-RSH-CAM, which gave no clearly lower state that it holds tightly.", "With r²SCAN, VASP also relaxed the states that are stable or nearly so in a larger supercell, of 144 atoms whose images lie 12.4 Å apart, and corrected them likewise. That changed their energies by +0.06 eV at 0, +0.02 eV at −1 and +0.05 eV at −2. HSE06 wasn't run in that cell, and its energies at those charges are given the same changes. Any other charge takes the change of the nearest one that was repeated without a trapped carrier. Where its own hole is spread and not trapped, that state takes the change of the one without it.", "As the Fermi level rises through the gap, the defect's charge seems to go from +2 to +1, then 0, then −2. (+2/+1) isn't settled, and came out 0.26 eV above the valence-band top and 5.19 eV below the conduction-band bottom. (+1/0) lies 0.93 eV above the valence-band top and 4.52 eV below the conduction-band bottom. (0/−2) lies 1.36 eV above the valence-band top and 4.09 eV below the conduction-band bottom. It takes more than one electron at once (negative U), and there the charge −1 lies 0.31 eV higher.", "Counting from the valence-band top, the study from r²SCAN's energies, in HSE06's gap of 5.38 eV on r²SCAN's structure, has (0/−1) unsettled at 1.11 eV; (−1/−2) at 1.33 eV. That study's energy at a charge of −1 isn't plain r²SCAN's, whose self-interaction tends to spread a carrier. The trapped hole's energy is taken from its orbital, as calculated in the same structure without that carrier.", "At a charge of −2, it has 7 O at 2.03 to 2.47 Å, where Zr had 7 O at 2.04 to 2.27 Å. At a charge of 0, it has 7 O at 2.05 to 2.37 Å, where Zr had 7 O at 2.04 to 2.27 Å, and one O atom has moved 0.8 Å off its site, and two O have formed a bond of 1.47 Å. At a charge of +1, with one unpaired electron and 83% of the atoms' spin on two O, it has 6 O at 1.99 to 2.28 Å, where Zr had 7 O at 2.04 to 2.27 Å (of which 1 O is now 2.49 Å away), and lies 0.3 Å off the site, and 2 O atoms have moved 0.8 to 1.0 Å off their sites, and two O have formed a bond of 1.31 Å. At a charge of +2, it has 6 O at 1.98 to 2.37 Å, where Zr had 7 O at 2.04 to 2.27 Å (of which 1 O is now 2.68 Å away), and lies 0.4 Å off the site, and 2 O atoms have moved 0.9 to 1.0 Å off their sites, and two O have formed a bond of 1.30 Å.", "The defect's own relaxation in HSE06 gained 0.92 eV at +2, 0.28 eV at +1, 0.03 eV at 0, 0.02 eV at −1 and 0.01 eV at −2. With self-interaction taken out, the study in r²SCAN traps a hole 1.33 eV from the valence-band top, at a charge of −1. Methods can differ by half an eV or more on such a carrier, even on one structure.", "The following capture's numbers are only for information, and aren't settled, since one of its two states isn't counted as stable. At a charge of 0 the defect can capture an electron from the conduction-band bottom, which frees 3.78 eV. The atoms then move, by 5.7 amu^½ Å in mass-weighted distance, and give 3.93 eV to phonons, which is more than that, so it gives off no light. Of that relaxation, 0.28 eV is the correction for the cell's size, mostly for the ions' polarisation beyond it. The motion and its forces are only those within the cell. By the forces that set off that motion, the phonons' mean energy is 47 meV, and so the Huang–Rhys factor is 83. The two states' parabolas cross 0.00 eV up, which is the classical barrier to capture without light. Any error in HSE06's gap passes into these energies. This capture is at the level (0/−1), 1.67 eV above the valence-band top and 3.78 eV below the conduction-band bottom. That isn't among the levels above, since the state at a charge of −1 misses being stable by 0.31 eV where it comes nearest. In that state, with one unpaired electron and 81% of the atoms' spin on one O, it has 6 O at 2.01 to 2.25 Å, where Zr had 7 O at 2.04 to 2.27 Å (of which 1 O is now 2.55 Å away).", "That near the valence-band top, and at so high a charge, (+2/+1) may not lie in the gap at all, given the error of the correction for the cell's size.", "HSE06 often makes so wide a gap too narrow, by a few tenths of an eV or, in the widest, by over 2 eV, so levels may lie further from one edge or both than is given, and one just inside the true gap may be missed.", "The search can miss holes that are trapped on separate anions, and the hybrid was given a further start for them only where its notes say so, on one choice of atoms. So a state with several holes may lie lower than any here, by some tenths of an eV or more, which would move or add levels on the valence band's side.", "This Mg has no valence electron left to give once the defect's charge is −2, so at 0 and +2 the further holes are on the host's atoms."], "on DD-RSH-CAM": ["Our DFT code then relaxed the perfect cell and seven of the defect's structures in DD-RSH-CAM, on the same lattice. The perfect cell's atoms moved by up to 0.06 Å, which gained 0.20 eV, and the defect's structures were given the same moves beforehand. The valence-band top and the gap of 6.53 eV are DD-RSH-CAM's by our DFT code for the crystal's own cell, whose atoms were relaxed likewise, but on a k-mesh and with its symmetry kept. That widened the gap by 0.14 eV. DD-RSH-CAM's share of exact exchange falls from 100% at short range to 21% at long range, which is the inverse of the crystal's electronic permittivity, and is half way between at 0.3 Å. Where a band edge is made of d levels whose shell isn't full, DD-RSH-CAM's gap can be far too wide: by 1 to 3 eV in the monoxides from MnO to NiO (Liu et al., 2020, J. Phys.: Condens. Matter 32, 015502). In our tests it is 0.7 eV too wide in TiO₂, whose shell is empty, and in LiCoO₂, whose cobalt has no moment, it is 6.5 eV where HSE06 gives 4.2.", "At a charge of +2 the last holes include some on the host's atoms, up to 4.9 Å from the guest. Their level of 1.13 eV is hardly deeper, if at all, than that of a hole in the perfect crystal, which we estimate at 1.18 eV. So that charge isn't counted. Whether a charge more positive than +1 is stable isn't known.", "At each structure's end our DFT code searched for a lower electronic state, with the net spin free. The atoms were held in that search, so it can miss a state that is lower only once they have moved. For the states that count it found none more than 0.03 eV lower.", "At a charge of +2 the defect was also relaxed from the structure and spin that it has in HSE06, which gave the state that counts, whose gain on relaxing is from there.", "With r²SCAN, VASP also relaxed the states that are stable or nearly so in a larger supercell, of 144 atoms whose images lie 12.4 Å apart, and corrected them likewise. That changed their energies by +0.06 eV at 0, +0.02 eV at −1 and +0.05 eV at −2. DD-RSH-CAM wasn't run in that cell, and its energies at those charges are given the same changes. Any other charge takes the change of the nearest one that was repeated without a trapped carrier. Where its own hole is spread and not trapped, that state takes the change of the one without it.", "As the Fermi level rises through the gap, the defect's charge seems to go from +2 to +1, then 0, then −2. (+2/+1) isn't settled, and came out 1.13 eV above the valence-band top and 5.39 eV below the conduction-band bottom. (+1/0) lies 1.67 eV above the valence-band top and 4.85 eV below the conduction-band bottom. (0/−2) lies 2.08 eV above the valence-band top and 4.45 eV below the conduction-band bottom. It takes more than one electron at once, but there the charge −1 lies 0.10 eV higher, so near that a negative U isn't shown.", "Counting from the valence-band top, the study from r²SCAN's energies, in HSE06's gap of 5.4 eV, has (0/−1) unsettled at 1.11 eV; (−1/−2) at 1.33 eV. That puts (−1/−2) 4.05 eV below HSE06's conduction-band bottom. That study's energy at a charge of −1 isn't plain r²SCAN's, whose self-interaction tends to spread a carrier. The trapped hole's energy is taken from its orbital, as calculated in the same structure without that carrier.", "At a charge of −2, it has 6 O at 2.03 to 2.33 Å, where Zr had 7 O at 2.04 to 2.28 Å (of which 1 O is now 2.48 Å away). At a charge of 0, it has 7 O at 2.05 to 2.39 Å, where Zr had 7 O at 2.04 to 2.28 Å, and lies 0.3 Å off the site, and one O atom has moved 0.8 Å off its site, and two O have formed a bond of 1.46 Å. At a charge of +1, with one unpaired electron and 89% of the atoms' spin on two O, it has 6 O at 1.98 to 2.28 Å, where Zr had 7 O at 2.04 to 2.28 Å (of which 1 O is now 2.51 Å away), and lies 0.4 Å off the site, and one O atom has moved 1.0 Å off its site, and two O have formed a bond of 1.29 Å. At a charge of +2, it has 6 O at 1.98 to 2.35 Å, where Zr had 7 O at 2.04 to 2.28 Å (of which 1 O is now 2.69 Å away), and lies 0.4 Å off the site, and 2 O atoms have moved 0.8 to 1.1 Å off their sites, and two O have formed a bond of 1.29 Å.", "The defect's own relaxation in DD-RSH-CAM gained 0.05 eV at +2, 0.45 eV at +1, 0.04 eV at 0, 0.04 eV at −1 and 0.01 eV at −2. With self-interaction taken out, the study in r²SCAN traps a hole 1.33 eV from the valence-band top, at a charge of −1. Methods can differ by half an eV or more on such a carrier, even on one structure.", "The following capture's numbers are only for information, and aren't settled, since one of its two states isn't counted as stable. At a charge of 0 the defect can capture an electron from the conduction-band bottom, which frees 4.35 eV. The atoms then move, by 5.7 amu^½ Å in mass-weighted distance, and give 4.30 eV to phonons, so the emission peaks at 0.05 eV. Of that relaxation, 0.29 eV is the correction for the cell's size, mostly for the ions' polarisation beyond it. The motion and its forces are only those within the cell. By the forces that set off that motion, the phonons' mean energy is 40 meV, and so the Huang–Rhys factor is 109. That makes the band 0.97 eV wide at half its height in the cold, and 1.21 eV at 300 K. The two states' parabolas cross 0.00 eV up, which is the classical barrier to capture without light. Any error in DD-RSH-CAM's gap passes into these energies. This capture is at the level (0/−1), 2.17 eV above the valence-band top and 4.35 eV below the conduction-band bottom. That isn't among the levels above, since the state at a charge of −1 misses being stable by 0.10 eV where it comes nearest. In that state, with one unpaired electron and 87% of the atoms' spin on one O, it has 6 O at 2.01 to 2.24 Å, where Zr had 7 O at 2.04 to 2.28 Å (of which 1 O is now 2.58 Å away).", "The search can miss holes that are trapped on separate anions, and the hybrid was given a further start for them only where its notes say so, on one choice of atoms. So a state with several holes may lie lower than any here, by some tenths of an eV or more, which would move or add levels on the valence band's side.", "This Mg has no valence electron left to give once the defect's charge is −2, so at 0 and +2 the further holes are on the host's atoms."]}, "run_times": ["HSE06 single point, with a search for lower states, in our DFT code (72 atoms): 23 s on one H200.", "HSE06 relaxation, with a search for lower states, in our DFT code (72 atoms): 20 s on one H200.", "HSE06 band edges of the host in our DFT code (12 atoms): 26 s on 16 vCPUs (AMD EPYC).", "HSE06 relaxation of the host's own cell in our DFT code (12 atoms): 180 s on 8 vCPUs (Intel Xeon).", "HSE06 band edges of the host in our DFT code (12 atoms): 40 s on 8 vCPUs (AMD EPYC).", "HSE06 relaxation, with a search for lower states, in our DFT code, 7 runs (72 atoms): 564 to 3,057 s each on 8 vCPUs (AMD EPYC, Intel Xeon).", "DD-RSH-CAM single point, with a search for lower states, in our DFT code (72 atoms): 27 s on one H200.", "DD-RSH-CAM relaxation, with a search for lower states, in our DFT code (72 atoms): 22 s on one H200.", "DD-RSH-CAM band edges of the host in our DFT code (12 atoms): 32 s on 16 vCPUs (AMD EPYC).", "DD-RSH-CAM relaxation of the host's own cell in our DFT code (12 atoms): 278 s on 8 vCPUs (Intel Xeon).", "DD-RSH-CAM band edges of the host in our DFT code (12 atoms): 132 s on 8 vCPUs (AMD EPYC).", "DD-RSH-CAM relaxation, with a search for lower states, in our DFT code, 8 runs (72 atoms): 968 to 6,408 s each on 8 vCPUs (AMD EPYC, Intel Xeon).", "HSE06 single point, with a search for lower states, in our DFT code (72 atoms): 1,271 s on 8 vCPUs (Intel Xeon).", "DD-RSH-CAM single point, with a search for lower states, in our DFT code (72 atoms): 978 s on 8 vCPUs (AMD EPYC).", "HSE06 single point of a reference in our DFT code, 2 runs (2 atoms): 24 to 41 s each on 8 vCPUs (AMD EPYC).", "r²SCAN single point, with a search for lower states, in our DFT code, 4 runs (72 atoms): 45 to 106 s each on 8 vCPUs (AMD EPYC, Intel Xeon).", "r²SCAN single point of a reference in our DFT code, 2 runs (2 atoms): 4 to 8 s each on 8 vCPUs (AMD EPYC)."]}